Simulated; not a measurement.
{"formula": "Ru3AlGe2", "space_group": "Cmmm", "property": "relaxed structure and formation energy", "method": {"name": "r²SCAN", "program": "dft", "known_error": "On alloys and other crystals with few anions or none in our tests, it missed measured formation enthalpies by 0.05 eV per atom and volumes by 1.5% on average. Its competing phases and elements may have used any of our builds. Put on one zero, their energies agreed within 0.13 meV per atom in nine of ten, but about one magnetic run in fifty ended in another state."}, "notes": ["A learned potential took the relaxation's first steps, and DFT finished it. No distortion of lower symmetry was looked for, except any that an order of spins or orbitals brings, so the crystal may be unstable against one.", "The hull is built from a list of measured and predicted phases of these elements, in the same method. Most of those were relaxed by a learned potential and then loosely by DFT, which in a few left the potential's cell as it was.", "In our tests the cohesive energies of 22 transition metals missed by 0.4 eV per atom on average, and a compound carries its elements' errors in proportion.", "The states at the Fermi level are averaged over about 0.1 eV.", "A label such as Ru1 counts that element's sites, in the structure's order.", "The formation energy is relative to hcp Ru, fcc Al and diamond Ge."], "caution": "Some of these results are doubtful; see the notes after them.", "values": {"formation_energy_eV_per_atom": -0.426, "energy_above_hull_meV_per_atom": 9, "cohesive_energy_eV_per_atom": 5.47, "band_gap_eV": 0.0, "states_at_fermi_level_per_eV_per_atom": 0.26, "unenhanced_sommerfeld_coefficient_mJ_per_K2_per_mol_of_atoms": 0.62, "density_g_per_cm3": 9.81, "volume_Å3_per_atom": 13.41, "magnetic_order": "none", "dimensions_of_bonding": 3, "is_polar": false, "nearest_neighbours_Å": {"Ru–Ge": 2.55, "Ru–Al": 2.58}, "neighbours": {"Ru1": "4 Ge at 2.55 Å, 4 Al at 2.58 Å and 6 Ru (2 at 3.00 and 4 at 3.02 Å)", "Ru2": "6 Ge (4 at 2.59 and 2 at 2.62 Å), 2 Al at 2.63 Å and 6 Ru (2 at 2.93, 2 at 3.00 and 2 at 3.02 Å)", "Al": "8 Ru (4 at 2.58 and 4 at 2.63 Å), 4 Ge at 2.95 Å and 2 Al at 3.00 Å", "Ge": "8 Ru (2 at 2.55, 4 at 2.59 and 2 at 2.62 Å), 2 Al at 2.95 Å and 4 Ge (2 at 3.00 and 2 at 3.08 Å)"}, "lowest_mixture_of_other_formulas": [{"formula": "Ru3Al2Ge", "space_group": "Cmmm", "share_of_atoms": 0.5, "formation_energy_eV_per_atom": -0.599, "structure_is_from": "Alexandria"}, {"formula": "Ru2Ge3", "space_group": "Pbcn", "share_of_atoms": 0.417, "formation_energy_eV_per_atom": -0.326, "structure_is_from": "the Materials Project"}, {"formula": "Ru", "share_of_atoms": 0.083}], "energy_above_that_mixture_meV_per_atom": 9}, "structure": {"cell": {"a": 4.212, "b": 12.751, "c": 2.995}, "sites": [["Ru", "2a", 0, 0, 0], ["Ru", "4i", 0, 0.3301, 0], ["Al", "2c", 0.5, 0, 0.5], ["Ge", "4j", 0, 0.1619, 0.5]], "relaxed_in": "r²SCAN", "before_relaxation": {"source": "a guess, made by putting other elements into another crystal's structure, and relaxing or resizing it with learned potentials", "space_group": "Cmmm", "cell": {"a": 4.224, "b": 12.703, "c": 2.999}, "sites": [["Ru", "2a", 0, 0, 0], ["Ru", "4i", 0, 0.3301, 0], ["Al", "2c", 0.5, 0, 0.5], ["Ge", "4j", 0, 0.1621, 0.5]]}}, "notes_on_the_results": {"notes": ["Learned potentials relaxed some other structures of this formula and put them higher, and DFT didn't calculate them, so one may still be lower. The nearest is in space group P4/mmm, and is estimated to lie about 5 meV per atom higher.", "The relaxed crystal is itself among the listed phases, one built by analogy with a form of Ru₃Ga₂Al.", "No lower state came from starting with parallel spins."]}, "run_times": {"relaxation_and_ground_state": ["The learned potential PET-MAD, first guess at the structure, which DFT may not use (6 atoms): 9 s on 4 vCPUs (Intel Xeon).", "r²SCAN single point, 5 runs (6 atoms): from 4 s (120 k-points, spin-polarised) to 12 s (1,080 k-points) on 4 vCPUs, summing to 38 s.", "r²SCAN relaxation (6 atoms, 432 k-points, 6 steps): 12 s on 4 vCPUs (Intel Xeon).", "r²SCAN relaxation (6 atoms, 1,080 k-points, 5 steps): 8 s on 16 vCPUs (AMD EPYC).", "r²SCAN single point with band energies (6 atoms, 560 k-points, bands at 432 k-points): 9 s on 16 vCPUs (AMD EPYC).", "Together these used 8.5 vCPU-minutes."]}}